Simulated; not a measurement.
{"formula": "TaPtGa", "space_group": "F-43m", "property": "piezoelectric response", "method": {"name": "r²SCAN, from the Berry phases and stresses of strained cells, the Born charges and the vibrations at Γ, at 0 K", "program": "dft", "known_error": "In our tests of r²SCAN on three crystals like wurtzite, d₃₃ was 2 to 20% from the measured one, and a soft crystal's coefficients, or those whose electrons' and atoms' parts largely cancel, can be much further off."}, "notes": ["The coefficients are the independent ones of one domain, in Voigt's notation, with x along a and y in the plane of a and b. e is for a held strain, and d for a free crystal. Both change sign in the inverted crystal.", "The values leave out spin–orbit coupling.", "The remaining notes are on the crystal's structure and ground state.", "In an intermetallic compound, boride, carbide or silicide of a transition metal, the gap in r²SCAN can be too wide as well as too narrow.", "With spin–orbit coupling a gap in r²SCAN is usually too narrow, so it needn't be nearer the real one than the gap without."], "structure": {"cell": {"a": 6.018}, "sites": [["Ta", "4a", 0, 0, 0], ["Pt", "4c", 0.25, 0.25, 0.25], ["Ga", "4b", 0.5, 0.5, 0.5]], "relaxed_in": "r²SCAN", "starting_structure": "a calculated one from the Open Quantum Materials Database"}, "values": {"largest_longitudinal_e_C_per_m2": 0.3, "largest_longitudinal_d_pC_per_N": 1.4, "largest_shear_d_pC_per_N": 2.5, "size_of_hydrostatic_d_pC_per_N": 0.0, "largest_longitudinal_g_mV_m_per_N": 6.8, "largest_thickness_coupling_k2_percent": 0.1, "largest_shear_thickness_coupling_k2_percent": 0.3, "largest_clamped_film_e31f_C_per_m2": 0.26, "largest_harvesting_figure_GPa": 0.33, "e_C_per_m2": {"e14": 0.26}, "d_pC_per_N": {"d14": 2.5}, "elastic_constants_GPa": {"C11": 264, "C12": 159, "C44": 103}}, "ground_state": {"method": "r²SCAN", "program": "dft", "energy_above_hull_meV_per_atom": 0, "magnetic_order": "none"}, "notes_on_the_results": {"notes": ["The longitudinal e is largest in size along [111], at +0.30 C/m². Of that, −0.36 comes from the electrons with the atoms held, and +0.66 from the atoms' shifts, to which the vibration at 173 cm⁻¹ (53% Ta, 35% Ga and 12% Pt, by kinetic energy) gives +0.89.", "A plate's most nearly longitudinal thickness vibration has a coupling k² of up to 0.1%, with the plate's normal along [111]. Along it, the static permittivity with the cell held is 23.8, and the stiffness against stretching is 332 GPa. A shear thickness vibration's k² is up to 0.3%, with the normal along [110]. Its motion is along (x, y, z) = (0.00, 0.00, 1.00), with an e of 0.26 C/m² in size and a stiffness at zero field of 103 GPa. The static permittivity along that normal is 23.8.", "In a film that its substrate holds in the plane, the transverse coefficient e₃₁,f, which is the charge on its faces for a stretch in the plane, is up to 0.26 C/m² in size, with the film's normal along (x, y, z) = (0.56, 0.56, 0.62). With that normal, e₃₁,f is −0.26 C/m² for a stretch along (x, y, z) = (0.71, −0.71, 0.00), against −0.25 for one across that. Of the −0.26, +0.32 comes from the electrons with the atoms held, and −0.58 from the atoms' shifts, to which the vibration at 173 cm⁻¹ (53% Ta, 35% Ga and 12% Pt, by kinetic energy) gives −0.78. The harvesting figure e₃₁,f²/ε is up to 0.33 GPa, with the normal along (x, y, z) = (0.56, 0.56, 0.62), where the film's relative permittivity is 23.9.", "In size, the largest longitudinal d is 1.4 pC/N, along [111]. The largest voltage coefficient g of a plate with electrodes on its faces, which is d over the free crystal's permittivity, both along its normal, is 6.8 mV m/N, along [111]. The largest shear coefficient of any cut is 2.5 pC/N in size, with the field along [001], and the shear in the plane normal to the field. The crystal isn't polar, so an equal pressure on all sides gives no polarisation."]}, "run_times": {"this_property": ["r²SCAN DFPT Γ-point phonons, permittivity and Born charges with their ground state (3 atoms, 432 k-points, 1,024-point k-mesh for the density and further k-points of its own for the field's response): 24 s on 4 vCPUs (AMD EPYC).", "r²SCAN single point with Berry-phase polarisation, 3 runs (3 atoms, 8×8×8 k-mesh): 5 to 8 s each on 4 vCPUs (AMD EPYC), summing to 21 s.", "Together these used 3.0 vCPU-minutes."]}}